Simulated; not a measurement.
{"formula": "BiZnIn2O6", "space_group": "R3", "property": "band gap", "method": {"name": "HSE06, without phonons or spin–orbit coupling, but for the values that name the coupling", "program": "dft", "known_error": "We have no test on such magnets, and in our tests on 44 magnetic insulators of 3d metals HSE06 missed the measured gap by 0.7 eV on average."}, "notes": ["Whether the gap is direct is judged in the zone of the magnetic cell, which is twice as large as the crystal's primitive cell and folds its bands.", "That is with the moments along c, and is only an estimate, since a magnet's band edges may be other states in the two methods.", "The remaining notes are on the crystal's structure and ground state.", "r²SCAN can choose the wrong magnetic order, or give one to a crystal that really has none."], "caution": "The crystal's structure or ground state is in some doubt; see the notes after the results.", "structure": {"cell": {"a": 5.526, "c": 14.569}, "sites": [["Bi", "3a", 0, 0, 0], ["Zn", "3a", 0, 0, 0.4994], ["In", "3a", 0, 0, 0.2144], ["In", "3a", 0, 0, 0.7182], ["O", "9b", 0.0053, 0.7015, 0.111], ["O", "9b", 0.0515, 0.3722, 0.2759]], "relaxed_in": "r²SCAN", "starting_structure": "a calculated one from the Alexandria database"}, "values": {"band_gap_eV": 0.78, "gap_type": "indirect", "least_direct_gap_eV": 1.15, "band_gap_with_spin_orbit_eV": 0.77, "sizes_of_the_largest_moments_within_atomic_spheres_μB": {"O": 0.17, "Bi": 0.11}}, "ground_state": {"method": "r²SCAN", "program": "dft", "energy_above_hull_meV_per_atom": 97, "band_gap_eV": 0.11, "band_gap_with_spin_orbit_eV": 0.1, "magnetic_order": "antiferromagnetic"}, "notes_on_the_results": {"notes": ["The gap with spin–orbit coupling is HSE06's, less the 0.01 eV that the coupling takes from the gap in r²SCAN on this structure.", "The coupling changes the ground state's gap by at most a third, and on average narrows its direct gaps by under a third of the least one, so the bands are taken not to be inverted by it.", "The remaining notes are on the crystal's structure and ground state.", "By the formula's charges, its Bi has a partly filled s shell, so in the real crystal those ions may split into two valences, and have no moments. In our tests the lowest forms of BaBiO₃, SrBiO₃ and BiO₂ had two Bi sites and no moments."]}, "run_times": {"this_property": ["HSE06 single point with band energies, 2 runs (20 atoms, 24 k-points, spin-polarised): 91 s (bands at 5 k-points) and 1.7 min (bands at 7 k-points) on 16 vCPUs (AMD EPYC)."]}}